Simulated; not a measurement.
{"formula": "Li5AlO4", "space_group": "Pmmn", "property": "elastic stiffness", "method": {"name": "r²SCAN, from the stresses under strains of about 1% with the atoms relaxed, at 0 K", "program": "dft", "known_error": "In our tests of r²SCAN on semiconductors and insulators without moments, the bulk modulus was typically 6% from the measured one (167 crystals), and the shear modulus 4%, mostly too high (57)."}, "notes": ["The constants are the independent ones, in Voigt's notation, with x along a and y in the plane of a and b.", "The first three moduli are a polycrystal's, as Hill's means of Reuss's and Voigt's bounds, and they give the sound speeds and the Debye temperature. The hydrostatic bulk modulus is a single crystal's, in the limit of zero pressure. The minimum conductivity is Cahill's estimate of what vibrations alone would carry in the same solid fully disordered, at high temperature, and isn't the crystal's.", "An elastically stable crystal can still have unstable vibrations.", "The remaining notes are on the crystal's structure and ground state.", "A real form can lie above another if it is made at high pressure or temperature. DFT can also misrank two forms, as r²SCAN puts rutile above anatase, and hcp Co above bcc.", "The gap in r²SCAN is typically 20 to 30% too narrow, by our tests."], "structure": {"origin_choice": 2, "cell": {"a": 6.272, "b": 6.386, "c": 4.594}, "sites": [["Li", "2a", 0.25, 0.25, 0.2062], ["Li", "8g", 0.011, 0.5524, 0.2544], ["Al", "2b", 0.25, 0.75, 0.7752], ["O", "4e", 0.25, 0.5173, 0.9847], ["O", "4f", 0.5133, 0.25, 0.4308]], "relaxed_in": "r²SCAN", "starting_structure": "a calculated one from the Materials Project"}, "values": {"bulk_modulus_GPa": 87.5, "shear_modulus_GPa": 56.2, "young_modulus_GPa": 139, "poisson_ratio": 0.24, "elastically_stable": true, "elastic_constants_GPa": {"C11": 168, "C12": 46.6, "C13": 52.4, "C22": 165, "C23": 48.3, "C33": 160, "C44": 74.6, "C55": 49.4, "C66": 45.9}, "density_g_per_cm3": 2.27, "hydrostatic_bulk_modulus_GPa": 87.5, "bulk_modulus_bounds_GPa": [87.5, 87.5], "shear_modulus_bounds_GPa": [55.4, 57.0], "universal_anisotropy_index": 0.14, "bulk_over_shear_modulus": 1.56, "young_moduli_along_x_y_z_GPa": [145, 144, 136], "linear_compressibilities_along_x_y_z_per_TPa": [3.66, 3.9, 3.87], "longitudinal_sound_speed_km_per_s": 8.46, "transverse_sound_speed_km_per_s": 4.98, "mean_sound_speed_km_per_s": 5.52, "debye_temperature_K": 784, "minimum_lattice_thermal_conductivity_W_per_m_K": 2.3}, "measured": ["Measured on Li5AlO4 (phase not stated): density 2.22 g/cm³."], "ground_state": {"method": "r²SCAN", "program": "dft", "energy_above_hull_meV_per_atom": 6, "magnetic_order": "none"}, "notes_on_the_results": {"notes": ["The remaining notes are on the crystal's structure and ground state.", "The crystal lies 6 meV per atom above another structure of this formula, one from the Materials Project in space group Pbca."]}, "run_times": {"this_property": ["r²SCAN relaxation in a fixed cell for the elastic constants, 6 runs (20 atoms, 120 k-points): from 18 s to 32 s (both of those: 5 steps) on 4 vCPUs, summing to 2.8 min.", "r²SCAN relaxation in a fixed cell for the elastic constants (20 atoms, 120 k-points, 5 steps): 15 s on 16 vCPUs (Intel Xeon).", "Together these used 15 vCPU-minutes."]}}